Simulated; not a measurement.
{"formula": "Sc8C3N", "space_group": "R-3m", "property": "surface energy and work function", "of": {"face": "(0 1 -1 5)", "terminations": ["2 Sc, with 2 C at 0.60 Å beneath it as cut", "2 Sc, with CN at 0.59 Å beneath it as cut"]}, "method": {"name": "r²SCAN on a slab", "program": "dft", "known_error": "In our r²SCAN tests, work functions were 0.2 eV too low on average and up to 0.7 (37 faces of 16 crystals), and five elements' mean surface energies within 21% of measurement; compounds' are untested."}, "notes": ["The surface stress is rough: in our test on one face of a metal, it went from 0.8 to 1.9 N/m with the mesh and the thickness.", "The cut breaks 38.6 Sc–Sc (3.10 to 3.56 Å), 4.1 Sc–C (2.27 to 2.28 Å) and 1.4 Sc–N (2.26 Å) bonds per nm², for the two new faces together.", "The slab's two sides differ, so its energy and stress are their means, and any pair of numbers is in the order of the terminations.", "The slab is bare and stoichiometric. A learned potential (PET-OMat) chose its cut and starting positions, from which r²SCAN relaxed it, with its middle held. A reconstruction may have been missed, and no other thickness was tried."], "values": {"mean_surface_energy_J_per_m2": 1.42, "work_function_eV": [3.37, 3.39], "mean_tensile_surface_stress_averaged_over_directions_N_per_m": 1.1, "outer_atoms_move_out_from_slab_middle_A": [{"Sc": -0.12}, {"Sc": -0.12}]}, "structure": {"cell": {"a": 6.607, "c": 16.362}, "sites": [["Sc", "6c", 0, 0, 0.243], ["Sc", "18h", 0.1661, 0.8339, 0.575], ["C", "9d", 0.5, 0, 0.5], ["N", "3b", 0, 0, 0.5]], "relaxed_in": "r²SCAN", "starting_structure": "a calculated one from the Alexandria database", "slab": {"atoms": 48, "thickness_A": 11.4, "surface_cell": {"a": 6.61, "b": 11.47, "gamma": 73.3}}}, "ground_state": {"method": "r²SCAN", "program": "dft", "energy_above_hull_meV_per_atom": 0, "magnetic_order": "none"}, "run_times": {"this_property": ["The learned potential PET-OMat, first guess at the structure, which DFT may not use (12 atoms): 8 s on 4 vCPUs (Intel Xeon).", "The learned potential PET-OMat, screening and relaxations of candidate slabs, 3 runs (at most 112 atoms): from 54 s (1 face) to 2.8 min (12 faces) on 16 vCPUs (AMD EPYC), summing to 5.7 min.", "r²SCAN relaxation in a fixed cell (24 atoms, 36 k-points, cell with vacuum, 5 steps): 25 s on 4 vCPUs (Intel Xeon 6975P-C).", "r²SCAN relaxation in a fixed cell (36 atoms, 36 k-points, cell with vacuum, 5 steps): 2.5 min on 16 vCPUs (AMD EPYC).", "r²SCAN single point, 5 runs: from 37 s (24 atoms, 81 k-points, cell with vacuum) to 4.0 min (12 atoms, 1,134 k-points) on 4 vCPUs, summing to 11 min.", "r²SCAN relaxation in a fixed cell (48 atoms, 36 k-points, cell with vacuum, 5 steps): 2.3 min on 16 vCPUs (AMD EPYC).", "r²SCAN single point (48 atoms, 45 k-points, cell with vacuum): 86 s on 16 vCPUs (AMD EPYC).", "Together these used 4.0 vCPU-hours.", "These runs were for 3 cuts of its faces together."]}}